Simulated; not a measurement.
{"material": "amorphous SiO₂/largely crystalline HfO₂ with an oxide layer of 50% Ba and 50% V", "family": "dipole layers between amorphous silica and largely crystalline hafnia", "design": {"dopant": "Ba", "codopant": "V", "share": 50}, "added_cations_1e14_per_cm2": {"Ba": 3.63, "V": 3.63}, "method": "Learned potentials made this structure. NEP89 quenched the two films, and PET-MAD relaxed them, and then, with every mass set to 25 u, melted the middle of the stack at 5000 K, held it at 3200 K for 4.5 ps, cooled it to 1400 K in 9 ps and then to 100 K, and relaxed it. r²SCAN in our DFT code at 500 eV (PAW, Γ point, dipole correction) then relaxed it for up to 12 steps, towards 0.12 eV/Å. Atoms tagged 0 stayed where the potentials put them, and those tagged 2 moved as one body. The undoped stacks' and crystalline oxides' values were calculated beforehand in our DFT code, with the same PAW files. A threshold shift is the vacuum step of a blank, which is the same stack with a layer of HfO₂, less this stack's.", "check_against_measurements": {"summary": "This method missed its check against measured shifts twice. At first, against the stack with no layer, only three of La, Al, Y, Mg and Sc had the right sign, where four were asked. The blank was brought in after that, and Ti, Ta, Sr and three lanthanides were tried, the last with Y standing in for them in the melt. Differences between layers were then 0.32 V off (root mean square), where 0.25 was allowed and predicting no change gives 0.44. Against the blank, ten of the 11 shifts were too negative, and two of the three measured as positive weren't reproduced. The most negative shift was about twice the largest reported for it, and for the four new elements with negative measured shifts, differences were no better than predicting none. So the check supports a large change's direction, and not its size. Most measured doses are unknown, and two values are inferred from abstracts. The other elements, and the gap, thickness and energy, are unchecked.", "properties": {"threshold shift": {"bar": "missed, with differences between layers 0.32 V off, where 0.25 was allowed and predicting no change gives 0.44, and two of three measured positive shifts not reproduced", "least_change_taken_as_resolved": "0.75 V"}}}, "limits": "There is no silicon channel, gate metal or fixed charge, and the layer was put at the interface by hand. The potentials have no explicit long-range electrostatics. PET-MAD's energies favour large dipoles more than r²SCAN's do, so it probably exaggerates differences between layers. The slab's free faces can set its gap. The melt's height is fixed by an assumed volume for each oxide, which the added thickness mostly repeats.", "zero_of_the_shifts": "The blank only adds HfO₂ to HfO₂, which should shift nothing, yet its vacuum step lies 0.26 ± 0.05 V from that of the stack with no layer, for an unknown cause. So the zero of these shifts is unsure by about that much, and those from the blank were mostly more negative than the measured ones.", "cells": 127, "threshold_shift_V": {"mean": -0.621, "standard_error": 0.083}, "added_thickness_angstrom": {"mean": 3.325, "standard_error": 0.026}, "slab_gap_r2SCAN_plus_HSE06_opening_eV": {"mean": 3.285, "standard_error": 0.065}, "energy_per_cation_from_crystalline_oxide_eV": {"mean": -1.246, "standard_error": 0.032}, "single_cells_shifts_V": [-1.23, -2.06, -1.79, -2.93, -1.09, 0.01, 0.24, -3.18, -0.03, -0.57, 0.7, -1.5, -1.1, -2.72, -0.48, -0.26, -2.04, -2.12, 1.16, -0.51, -0.32, -0.93, -0.39, 1.2, -1.85, 1.22, -1.72, -0.5, -1.92, -1.09, -0.23, -0.57, -1.4, 0.07, 0.13, -0.02, -1.34, -0.96, -0.55, 0.48, -0.56, 0.9, -0.09, -1.18, -0.8, -1.13, -0.04, 0.18, 0.75, 1.68, 0.03, -0.65, 0.73, -0.29, -0.66, 0.6, -1.98, -1.51, -1.65, -0.38, -0.28, -1.65, -1.54, -0.24, -0.9, -0.53, -0.38, 0.34, -0.99, 0.1, -0.93, 0.18, 2.47, -0.48, -1.29, -0.6, -1.97, -0.72, -1.23, -0.56, -1.06, -0.82, 0.44, 0.55, -1.15, -1.21, -0.26, -1.04, -1.98, 0.53, -1.42, 0.01, 0.18, 0.89, -1.32, -1.15, 0.73, -1.04, -1.57, -0.71, -1.55, -1.24, -0.69, -0.35, -0.92, 0.18, 0.1, -1.08, -1.45, -0.37, -1.26, -0.85, -1.49, -0.75, 0.61, -0.88, -0.55, 0.56, -0.11, -0.72, -0.13, -0.55, -1.5, -1.83, -0.9, 0.43, -0.75], "report": "Means over 127 cells, each ± its standard error. Learned potentials melted, quenched and relaxed them, and r²SCAN relaxed their middles further.\nLeft out: 1 because the gap was under 0.2 eV.\nThreshold shift from the blank: −0.62 ± 0.08 V. Single cells scatter by 0.93 V, with quartiles of −1.23, −0.65 and −0.01 V.\nThat is a dipole of −0.23 ± 0.03 D for each added cation, counted positive where the hafnia's side is positive.\nFrom the stack with no layer, the shift would be −0.36 ± 0.08 V. The check against measurements didn't settle which zero is better.\nFormal ionic charges on the same atoms, with no electronic screening, would give −0.55 ± 0.31 V from the blank.\nIn 4 of the cells, HSE06 at fixed atoms moves the shift by −0.10 ± 0.02 V. That isn't included.\nNo measured shift was compared for Ba.\nNo measured shift was compared for V.\nBa: effective coordination number 5.7, with Ba–O bonds of 2.72 Å. Of its oxygens, 40% also bind Si and 44% Hf. Its depths have a standard deviation of 1.9 Å.\nV: effective coordination number 3.8, with V–O bonds of 1.72 Å. Of its oxygens, 18% also bind Si and 51% Hf. Its depths have a standard deviation of 1.6 Å.\nAgainst the stack with no layer, Si–O–Si bridges change by +0.4 ± 0.2 a cell, and oxygens on just one Si by −0.6 ± 0.3. Against the blank, whose HfO₂ itself opens about two bridges, they change by +2.4 ± 0.2 and −4.7 ± 0.3.\nThickness added to the stack with no layer: +3.33 ± 0.03 Å. The melt was held 3.27 Å taller, by an assumed 45.0 Å³ for each added cation with its oxygen, so this thickness mostly repeats an input.\nGap of the whole slab: 3.28 ± 0.06 eV, against 5.09 in the blank. It is r²SCAN's mean of 2.08 eV, plus the 1.21 eV that HSE06 adds in 4 of the cells.\nIn r²SCAN the highest filled state lies 94% on O, with 30% in the two unmelted outer layers. In r²SCAN the lowest empty state lies 71% on V, 26% on O, with 0% in the two unmelted outer layers. A state's shares are as our DFT code divides it among the atoms, and another division would give other shares.\nEnergy to take in a cation from BaO (space group 225, relaxed in r²SCAN in VASP) and V₂O₅ (space group 59, relaxed in r²SCAN in VASP): −1.25 ± 0.03 eV. It includes what the fast quench leaves in the glass.\nr²SCAN's root mean square force on the melted atoms was 0.23 eV/Å before it relaxed them. The largest force left in a cell has a median of 0.11 eV/Å, and is at most 2.74.", "run_times": ["melt and quench of 2 cells with the learned potential PET-MAD, 64 runs (166 atoms): 2,913 to 5,235 s each on 4 vCPUs (AMD EPYC, Intel Xeon).", "r²SCAN relaxation in our DFT code, 128 runs (166 atoms): 122 to 1,188 s each on 16 vCPUs (AMD EPYC, Intel Xeon).", "HSE06 single point in our DFT code, 4 runs (166 atoms): 581 to 1,053 s each on 16 vCPUs (AMD EPYC)."]}